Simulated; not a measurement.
{"formula": "KNaBi2Cl8", "space_group": "P2/m", "property": "relaxed structure and formation energy", "method": {"name": "r²SCAN+rVV10", "program": "dft"}, "notes": ["A learned potential took the relaxation's first steps, and DFT finished it. No distortion of lower symmetry was looked for, except any that an order of spins or orbitals brings, so the crystal may be unstable against one.", "The values with spin–orbit coupling rest on a further run, with no atom moved. All the others leave it out. In our tests on four compounds of Pb, formation energies lay 0.12 eV per atom below measured enthalpies on average without the coupling, and 0.03 below with it.", "The hull is built from a list of measured and predicted phases of these elements, in the same method. Most of those were relaxed by a learned potential and then loosely by DFT, which in a few left the potential's cell as it was.", "Without spin–orbit coupling, which lowers free atoms of Tl, Pb, Bi and Po, the cohesive energy is too high.", "A label such as Cl1 counts that element's sites, in the structure's order.", "The formation energy is relative to bcc K, bcc Na, rhombohedral Bi and Cl₂ molecules.", "Our list of phases has no other structure of this formula, so none was compared.", "Without spin–orbit coupling, the gap in r²SCAN+rVV10 of a compound of Pb, Bi or Po can be far wider than the real one, as it is in PbTe and Bi₂Te₃.", "With spin–orbit coupling a gap in r²SCAN+rVV10 is usually too narrow, so it needn't be nearer the real one than the gap without."], "values": {"formation_energy_eV_per_atom": -1.531, "energy_above_hull_meV_per_atom": 54, "cohesive_energy_eV_per_atom": 3.0, "band_gap_eV": 2.8, "gap_is_direct": false, "least_direct_gap_eV": 2.84, "density_g_per_cm3": 3.55, "volume_Å3_per_atom": 29.79, "magnetic_order": "none", "formation_energy_with_spin_orbit_eV_per_atom": -1.457, "band_gap_with_spin_orbit_eV": 2.27, "least_direct_gap_with_spin_orbit_eV": 2.27, "dimensions_of_bonding": 3, "is_polar": false, "nearest_neighbours_Å": {"Bi–Cl": 2.66, "Na–Cl": 2.73, "K–Cl": 2.99}, "neighbours": {"K": "6 Cl (4 at 2.99 and 2 at 3.08 Å) [KCl₆ octahedron, angles 81 to 99°]", "Na": "6 Cl (4 at 2.73 and 2 at 2.97 Å) [NaCl₆ octahedron, angles 87 to 93°]", "Bi": "6 Cl (2 at 2.66, 2 at 2.76 and 2 at 2.78 Å) [BiCl₆ octahedron, angles 79 to 98°]", "Cl1": "2 Bi at 2.78 Å (101° apart) and 1 K at 3.08 Å", "Cl2": "2 Bi at 2.76 Å and 1 Na at 2.97 Å", "Cl3": "1 Bi at 2.66 Å, 1 Na at 2.73 Å and 1 K at 2.99 Å"}, "lowest_mixture_of_other_formulas": [{"formula": "NaBiCl4", "space_group": "P-1", "share_of_atoms": 0.5, "formation_energy_eV_per_atom": -1.537, "structure_is_from": "our own calculations"}, {"formula": "K2BiCl5", "space_group": "Pnma", "share_of_atoms": 0.333, "formation_energy_eV_per_atom": -1.835, "structure_is_from": "Alexandria"}, {"formula": "BiCl3", "space_group": "Cmc2_1", "share_of_atoms": 0.167, "formation_energy_eV_per_atom": -1.23, "structure_is_from": "our own calculations"}], "energy_above_that_mixture_meV_per_atom": 54}, "structure": {"cell": {"a": 6.439, "b": 8.377, "c": 6.637, "beta": 93.24}, "sites": [["K", "1a", 0, 0, 0], ["Na", "1b", 0, 0.5, 0], ["Bi", "2l", 0.5, 0.2562, 0.5], ["Cl", "2m", 0.2668, 0, 0.6291], ["Cl", "2n", 0.2608, 0.5, 0.6454], ["Cl", "4o", 0.2628, 0.2706, 0.1592]], "relaxed_in": "r²SCAN+rVV10", "before_relaxation": {"source": "a calculated one from the Alexandria database", "space_group": "P2/m", "cell": {"a": 6.71, "b": 8.507, "c": 6.954, "beta": 94.94}, "sites": [["K", "1a", 0, 0, 0], ["Na", "1b", 0, 0.5, 0], ["Bi", "2l", 0.5, 0.2555, 0.5], ["Cl", "2m", 0.2906, 0, 0.6419], ["Cl", "2n", 0.2849, 0.5, 0.6497], ["Cl", "4o", 0.2465, 0.2697, 0.1804]]}}, "notes_on_the_results": {"notes": ["Through its 6 Cl, Na shares corners with 8 Bi. Through its 6 Cl, Bi shares edges with 2 Bi, and corners with 4 Na. That count leaves out K.", "No moments survive from a start with parallel spins.", "The band gap is indirect, from the zone-boundary point k = (0.5, 0, 0) to Γ. The least direct gap lies at the zone-boundary point k = (0.5, 0, 0). Here k is in the reciprocal axes of the conventional cell."], "on_the_method": {"known_error": "On compounds with a large volume per atom in our tests, it missed measured formation enthalpies by 0.06 eV per atom and volumes by 1.7% on average. Its competing phases and elements may have used any of our builds. Put on one zero, their energies agreed within 0.13 meV per atom in nine of ten, but about one magnetic run in fifty ended in another state."}}, "run_times": {"relaxation_and_ground_state": ["The learned potential PET-MAD, first guess at the structure, which DFT may not use (12 atoms): 8 s on 4 vCPUs (AMD EPYC).", "r²SCAN+rVV10 single point, 2 runs (12 atoms): 10 s (16 k-points) and 26 s (36 k-points, spin-polarised) on 4 vCPUs (Intel Xeon).", "r²SCAN+rVV10 single point (12 atoms, 108 k-points): 8 s on 16 vCPUs (Intel Xeon).", "r²SCAN+rVV10 relaxation (12 atoms, 36 k-points, 6 steps): 13 s on 16 vCPUs (Intel Xeon).", "r²SCAN+rVV10 single point with band energies (12 atoms, 36 k-points, bands at 89 k-points): 11 s on 16 vCPUs (Intel Xeon).", "r²SCAN+rVV10 single point with band energies, 2 runs (12 atoms, 36 k-points): 20 s (bands at 20 k-points) and 21 s (bands at 21 k-points) on 4 vCPUs (Intel Xeon).", "r²SCAN+rVV10+SOC single point with band energies, 2 runs (12 atoms, 16 k-points): 9 s (with a search for the band edges over many further k-points) and 13 s (bands at 14 k-points) on 16 vCPUs (Intel Xeon).", "Together these used 20 vCPU-minutes."]}}